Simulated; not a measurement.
{"formula": "LaRu2AsN", "space_group": "Cmcm", "property": "Mössbauer parameters", "of": {"nucleus": "99Ru"}, "method": {"name": "r²SCAN", "program": "dft", "known_error": "In our tests its isomer shifts missed 11 measured ones by 0.06 mm/s on average, of a range of 1.9."}, "notes": ["The parameters are for atoms at rest. Velocities are for the γ ray of 89.4 keV. The coupling is eQVzz, for the excited level's tabulated quadrupole moment Q of +231 mb (Stone, IAEA, INDC(NDS)-0833, 2021).", "The isomer shift is against Ru metal, from the density at the nucleus by a straight line that is fitted to the measured shifts of 11 sites. Four of those are complex ions, which we calculated in salts of our own choice. We haven't compared this nucleus's calculated couplings with measured ones."], "structure": {"cell": {"a": 3.919, "b": 11.339, "c": 7.279}, "sites": [["La", "4c", 0, 0.4546, 0.25], ["Ru", "8f", 0, 0.163, 0.052], ["As", "4c", 0, 0.7295, 0.25], ["N", "4a", 0, 0, 0]], "relaxed_in": "r²SCAN", "starting_structure": "a calculated one, made by putting other elements into a structure from the Materials Project or the Crystallography Open Database and relaxing it with the learned potential PET-OMat"}, "values": {"sites": {"Ru": {"isomer_shift_mm_per_s": -0.45, "quadrupole_coupling_mm_per_s": 0.26, "Vzz_1e21_V_per_m2": 3.36, "asymmetry": 0.16, "Vzz_axis": "towards a neighbouring N"}}}, "ground_state": {"method": "r²SCAN", "program": "dft", "energy_above_hull_meV_per_atom": 27, "magnetic_order": "none"}, "notes_on_the_results": {"notes": ["By Löwdin's projections, Ru's d orbitals hold 7.27 electrons, and dxy + dx²−y² − (dxz + dyz)/2 − dz² is +0.47, with z along the axis of Vzz. These counts move charge from anions to cations, so they compare only between sites with like neighbours, and to about 0.03 electron. A positive imbalance makes Vzz more positive, but uneven p orbitals, which aren't counted, often outweigh it."]}, "run_times": {"this_property": ["r²SCAN single point with electric field gradients, 2 runs (10 atoms): 16 s (2,400 k-points) and 17 s (1,152 k-points) on 16 vCPUs (AMD EPYC).", "r²SCAN single point (10 atoms, 540 k-points): 32 s on 4 vCPUs (AMD EPYC).", "Together these used 11 vCPU-minutes."]}}